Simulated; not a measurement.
{"pair": "As–Re", "atomic_numbers": [33, 75], "series": ["Short-range repulsion between As and another atom", "Short-range repulsion between Re and another atom"], "about": "The energy of two neutral atoms as they're pushed together, over that of the separate atoms in the same method. It sets how an ion scatters and slows in plasma etching, sputtering and implantation. Each value is that of the lowest electronic state found with the nuclei at rest. A real collision can be too fast to stay in that state, and can eject electrons, and in a solid the neighbours change the last few eV.", "method": "All-electron calculations in PySCF, spin-unrestricted, with scalar relativity (spin-free X2C), Gaussian nuclei, density fitting and no spin–orbit coupling. The basis is Dyall's uncontracted all-electron triple-zeta one, to which we added even-tempered diffuse functions, and d and f functions in its gaps. It has no counterpoise correction. Of the functionals, r²SCAN is the main one, and only ωB97M-V has a term for dispersion.", "search": "At each distance r²SCAN searched the spins and the numbers of filled σ, π, δ and φ orbitals, in the like double-zeta basis, with real orbitals and the symmetry C2v. It moved one electron at a time, tried the neighbouring distances' configurations and orbitals, and tried opposite spins on the two atoms. The other methods ranked up to twelve of its configurations within 2 eV of its lowest, in that basis. Its own lowest few and each of theirs were then run in the triple-zeta basis, where each method gives its lowest. They all start from r²SCAN's orbitals, so they can miss a state that it puts higher or lacks, as where Hartree–Fock would part the two spins further, or slide into another of the same symmetry. No solution's stability was tested, so one may be a saddle point, and too high. For each free atom, up to eight within 2 eV were run in every method. A d-block atom was also run from every high-spin filling of its s and d orbitals, and of their hybrids. Under about 100 eV, Hartree–Fock then made a like search of its own for the pair, and gives the lower of its two results. MP2 and CCSD(T) weren't run on that search's states.", "correlated_methods": "CCSD(T) is unrestricted MP2 in the triple-zeta basis, plus the difference between CCSD(T) and MP2 in the double-zeta one, without its highest empty orbitals. For the pair it's the lowest over the configurations that are lowest in r²SCAN, ωB97M-V or MP2. A run with an amplitude over 0.6 has broken down, and isn't counted, for the pair or for an atom. CCSD(T) also needs the same Hartree–Fock determinant in both bases. So under 100 eV it isn't given where a jump in the difference between their MP2 correlation energies suggests otherwise, as at about 0.2% of points. MP2 and CCSD(T) correlate the outer 12 of the 108 electrons, and are given only at distances where a gap still lies between those and the rest. In MP2 tests of four heavy pairs that freeze shallow shells, that raised the repulsion by up to 4% at 20 to 110 eV, and by up to 16% at a few eV.", "formulas": "ZBL, Kr–C and Molière aren't calculations of this pair. They're the general screened Coulomb formulas that simulators of sputtering and implantation use, with the last two on Firsov's screening length, as in SDTrimSP's manual (Mutzke et al., report IPP 2019-02).", "numerical_checks": "A sample of 89 pairs was searched again, about twice as widely. Atoms with open d shells are the hardest to search, and there is one such atom in 39 of those pairs, and two in 14. Of the sample's 1845 distances, the second search was over 0.05 eV lower at 5 (at worst by 0.08 eV, for Mg–La at 2.2 Å, or 4% of its energy of 2.11 eV), and the first at 4 (at worst by 0.12 eV, for Br–Zr at 2 Å, or 7.1% of its energy of -1.67 eV). At 24 test geometries of 12 pairs, a much finer grid, exact integrals on the same density, and dropping fewer nearly dependent functions each moved r²SCAN's repulsion by at most 0.004 eV, and at most 0.7%.", "lab_check": "This sort of pair hasn't been checked against measurements, which we have only for pairs of noble gases. Pairs of noble gases missed our check against 26 curves of 14 pairs, which were fitted to the scattering of fast beams between 1954 and 1974, and mostly come from one review (Leonas, Sov. Phys. Usp. 15, 266 (1973)). At the middles of those curves, from 0.4 to 78 eV, r²SCAN's closest approach is off by a mean 5.4% (the mark was 5%, the signed mean is +3.7% and the worst 13%), CCSD(T)'s by 5.4% and the ZBL formula's by 9.7%. In its changes between pairs, of a mean 0.61 Å, r²SCAN is off by 21% (the mark was a third), with the right sign in 219 of the 222 over 0.1 Å.", "doubts": ["All the methods lack spin–orbit coupling, which is strong in Re. In rough tests of six pairs with W, Pt, Pb or Bi (smeared r²SCAN without spin, in the double-zeta basis), it raised the repulsion by 8 to 48% at 2 to 5 eV, and moved it by up to 5% near 35 eV, and by at most 0.6% over 200 eV. So the last few eV are probably too low, and the free atom's spin needn't be the real one's."], "free_atoms_in_r²SCAN": {"As": {"spin": 3, "highest_filled_level_eV": -6.31}, "Re": {"spin": 5, "highest_filled_level_eV": -4.91}}, "energies_eV": [{"distance_Å": 0.35, "r²SCAN": 8506.7, "LDA": 8487.6, "PBE0": 8501.4, "ωB97M-V": 8505.9, "Hartree–Fock": 8508.4, "ZBL": 9436.0, "Kr–C": 8579.1, "Molière": 9733.2}, {"distance_Å": 0.4, "r²SCAN": 5791.5, "LDA": 5776.7, "PBE0": 5788.2, "ωB97M-V": 5792.0, "Hartree–Fock": 5794.6, "ZBL": 6504.3, "Kr–C": 5864.4, "Molière": 6958.9}, {"distance_Å": 0.45, "r²SCAN": 4078.4, "LDA": 4066.1, "PBE0": 4076.2, "ωB97M-V": 4079.5, "Hartree–Fock": 4083.1, "ZBL": 4610.1, "Kr–C": 4116.8, "Molière": 5081.3}, {"distance_Å": 0.5, "r²SCAN": 2929.3, "LDA": 2918.5, "PBE0": 2927.8, "ωB97M-V": 2930.6, "Hartree–Fock": 2936.2, "ZBL": 3342.2, "Kr–C": 2954.3, "Molière": 3768.2}, {"distance_Å": 0.6, "r²SCAN": 1532.3, "LDA": 1524.7, "PBE0": 1531.7, "ωB97M-V": 1533.5, "Hartree–Fock": 1537.2, "MP2": 1533.2, "CCSD(T)": 1533.9, "ZBL": 1851.4, "Kr–C": 1603.5, "Molière": 2141.7}, {"distance_Å": 0.7, "r²SCAN": 844.2, "LDA": 838.4, "PBE0": 844.1, "ωB97M-V": 845.3, "Hartree–Fock": 848.7, "MP2": 844.5, "CCSD(T)": 845.2, "ZBL": 1081.0, "Kr–C": 917.8, "Molière": 1255.1}, {"distance_Å": 0.8, "r²SCAN": 494.9, "LDA": 490.0, "PBE0": 495.1, "ωB97M-V": 496.0, "Hartree–Fock": 500.2, "MP2": 495.9, "CCSD(T)": 496.5, "ZBL": 656.5, "Kr–C": 545.8, "Molière": 751.4}, {"distance_Å": 0.9, "r²SCAN": 302.3, "LDA": 297.9, "PBE0": 302.6, "ωB97M-V": 303.4, "Hartree–Fock": 308.6, "MP2": 304.0, "CCSD(T)": 304.7, "ZBL": 411.2, "Kr–C": 333.8, "Molière": 457.1}, {"distance_Å": 1.0, "r²SCAN": 188.5, "LDA": 184.5, "PBE0": 188.9, "ωB97M-V": 189.6, "Hartree–Fock": 195.4, "MP2": 190.5, "CCSD(T)": 191.1, "ZBL": 264.4, "Kr–C": 208.3, "Molière": 281.6}, {"distance_Å": 1.1, "r²SCAN": 119.0, "LDA": 115.4, "PBE0": 119.5, "ωB97M-V": 120.1, "Hartree–Fock": 126.0, "MP2": 120.8, "CCSD(T)": 121.5, "ZBL": 173.9, "Kr–C": 132.0, "Molière": 175.2}, {"distance_Å": 1.2, "r²SCAN": 76.18, "LDA": 72.91, "PBE0": 76.65, "ωB97M-V": 77.19, "Hartree–Fock": 82.71, "MP2": 77.54, "CCSD(T)": 78.29, "ZBL": 116.7, "Kr–C": 84.65, "Molière": 109.9}, {"distance_Å": 1.3, "r²SCAN": 48.21, "LDA": 45.59, "PBE0": 48.78, "ωB97M-V": 49.32, "Hartree–Fock": 54.5, "MP2": 49.69, "CCSD(T)": 50.4, "ZBL": 79.77, "Kr–C": 54.78, "Molière": 69.46}, {"distance_Å": 1.4, "r²SCAN": 29.87, "LDA": 27.29, "PBE0": 30.24, "ωB97M-V": 30.64, "Hartree–Fock": 35.61, "MP2": 31.12, "CCSD(T)": 31.69, "ZBL": 55.46, "Kr–C": 35.71, "Molière": 44.15}, {"distance_Å": 1.5, "r²SCAN": 17.19, "LDA": 14.82, "PBE0": 17.55, "ωB97M-V": 17.93, "Hartree–Fock": 22.75, "MP2": 18.18, "CCSD(T)": 18.76, "ZBL": 39.15, "Kr–C": 23.42, "Molière": 28.2}, {"distance_Å": 1.6, "r²SCAN": 8.988, "LDA": 6.774, "PBE0": 9.335, "ωB97M-V": 9.71, "Hartree–Fock": 14.4, "MP2": 9.812, "CCSD(T)": 10.35, "ZBL": 28.02, "Kr–C": 15.44, "Molière": 18.1}, {"distance_Å": 1.8, "r²SCAN": 0.515, "LDA": -1.483, "PBE0": 0.852, "ωB97M-V": 1.24, "Hartree–Fock": 5.581, "MP2": 1.104, "CCSD(T)": 1.563, "ZBL": 14.88, "Kr–C": 6.789, "Molière": 7.537}, {"distance_Å": 2.0, "r²SCAN": -2.302, "LDA": -4.232, "PBE0": -2.039, "ωB97M-V": -1.611, "Hartree–Fock": 1.832, "MP2": -1.555, "CCSD(T)": -1.533, "ZBL": 8.212, "Kr–C": 3.025, "Molière": 3.178}, {"distance_Å": 2.2, "r²SCAN": -2.808, "LDA": -4.537, "PBE0": -2.53, "ωB97M-V": -2.101, "Hartree–Fock": 0.413, "MP2": -2.218, "CCSD(T)": -2.135, "ZBL": 4.671, "Kr–C": 1.362, "Molière": 1.354}], "closest_approach": {"about": "The turning point of a head-on collision with that energy in the centre-of-mass frame, by interpolating each method's energies.", "values": [{"energy_eV": 1, "distance_Å": {"r²SCAN": 1.78, "LDA": 1.715, "PBE0": 1.794, "ωB97M-V": 1.811, "Hartree–Fock": 2.089, "MP2": 1.805, "CCSD(T)": 1.824, "ZBL": 2.785, "Kr–C": 2.278, "Molière": 2.271}, "formulas'_errors_in_%_of_r²SCAN's_distance": {"ZBL": 56.5, "Kr–C": 28.0, "Molière": 27.6}, "of_the_methods_but_Hartree–Fock": {"spread_in_%_of_r²SCAN's_distance": 6.1, "against_ZBL": "all stop the atoms closer together"}}, {"energy_eV": 3, "distance_Å": {"r²SCAN": 1.716, "LDA": 1.668, "PBE0": 1.726, "ωB97M-V": 1.737, "Hartree–Fock": 1.917, "MP2": 1.732, "CCSD(T)": 1.749, "ZBL": 2.363, "Kr–C": 2.002, "Molière": 2.013}, "formulas'_errors_in_%_of_r²SCAN's_distance": {"ZBL": 37.7, "Kr–C": 16.7, "Molière": 17.3}, "of_the_methods_but_Hartree–Fock": {"spread_in_%_of_r²SCAN's_distance": 4.7, "against_ZBL": "all stop the atoms closer together"}}, {"energy_eV": 10, "distance_Å": {"r²SCAN": 1.585, "LDA": 1.554, "PBE0": 1.59, "ωB97M-V": 1.596, "Hartree–Fock": 1.679, "MP2": 1.597, "CCSD(T)": 1.605, "ZBL": 1.932, "Kr–C": 1.705, "Molière": 1.735}, "formulas'_errors_in_%_of_r²SCAN's_distance": {"ZBL": 21.9, "Kr–C": 7.6, "Molière": 9.5}, "of_the_methods_but_Hartree–Fock": {"spread_in_%_of_r²SCAN's_distance": 3.2, "against_ZBL": "all stop the atoms closer together"}}, {"energy_eV": 30, "distance_Å": {"r²SCAN": 1.399, "LDA": 1.383, "PBE0": 1.402, "ωB97M-V": 1.404, "Hartree–Fock": 1.439, "MP2": 1.407, "CCSD(T)": 1.411, "ZBL": 1.579, "Kr–C": 1.441, "Molière": 1.486}, "formulas'_errors_in_%_of_r²SCAN's_distance": {"ZBL": 12.9, "Kr–C": 3.0, "Molière": 6.2}, "of_the_methods_but_Hartree–Fock": {"spread_in_%_of_r²SCAN's_distance": 2.0, "against_ZBL": "all stop the atoms closer together"}}, {"energy_eV": 100, "distance_Å": {"r²SCAN": 1.139, "LDA": 1.131, "PBE0": 1.14, "ωB97M-V": 1.141, "Hartree–Fock": 1.155, "MP2": 1.142, "CCSD(T)": 1.144, "ZBL": 1.24, "Kr–C": 1.162, "Molière": 1.221}, "formulas'_errors_in_%_of_r²SCAN's_distance": {"ZBL": 8.9, "Kr–C": 2.0, "Molière": 7.2}, "of_the_methods_but_Hartree–Fock": {"spread_in_%_of_r²SCAN's_distance": 1.1, "against_ZBL": "all stop the atoms closer together"}}, {"energy_eV": 300, "distance_Å": {"r²SCAN": 0.902, "LDA": 0.899, "PBE0": 0.902, "ωB97M-V": 0.902, "Hartree–Fock": 0.906, "MP2": 0.903, "CCSD(T)": 0.903, "ZBL": 0.971, "Kr–C": 0.922, "Molière": 0.987}, "formulas'_errors_in_%_of_r²SCAN's_distance": {"ZBL": 7.7, "Kr–C": 2.3, "Molière": 9.4}, "of_the_methods_but_Hartree–Fock": {"spread_in_%_of_r²SCAN's_distance": 0.5, "against_ZBL": "all stop the atoms closer together"}}, {"energy_eV": 1000, "distance_Å": {"r²SCAN": 0.67, "LDA": 0.669, "PBE0": 0.67, "ωB97M-V": 0.671, "Hartree–Fock": 0.671, "MP2": 0.67, "CCSD(T)": 0.671, "ZBL": 0.715, "Kr–C": 0.684, "Molière": 0.744}, "formulas'_errors_in_%_of_r²SCAN's_distance": {"ZBL": 6.7, "Kr–C": 2.0, "Molière": 10.9}, "of_the_methods_but_Hartree–Fock": {"spread_in_%_of_r²SCAN's_distance": 0.2, "against_ZBL": "all stop the atoms closer together"}}, {"energy_eV": 3000, "distance_Å": {"r²SCAN": 0.4964, "LDA": 0.4958, "PBE0": 0.4963, "ωB97M-V": 0.4965, "Hartree–Fock": 0.4967, "ZBL": 0.518, "Kr–C": 0.4976, "Molière": 0.54}, "formulas'_errors_in_%_of_r²SCAN's_distance": {"ZBL": 4.3, "Kr–C": 0.2, "Molière": 8.7}, "of_the_methods_but_Hartree–Fock": {"spread_in_%_of_r²SCAN's_distance": 0.1, "against_ZBL": "all stop the atoms closer together"}}]}, "momentum_transfer_cross_section": {"about": "The classical scattering integral of 1 − cos θ over the impact area, at that energy in the centre-of-mass frame, by our own quadrature. A calculated curve counts only where it's positive, so the pair's attraction is left out. The nuclear stopping is the energy that the moving atom loses to one at rest, integrated over the impact area, and so is that area times half its loss in a head-on collision. It's for the elements' mean masses, and leaves out electronic stopping.", "values": [{"energy_eV": 100, "area_Å²": {"r²SCAN": 4.71, "LDA": 4.64, "PBE0": 4.72, "ωB97M-V": 4.73, "Hartree–Fock": 4.84, "MP2": 4.74, "CCSD(T)": 4.76, "ZBL": 5.57, "Kr–C": 4.83, "Molière": 5.26}, "formulas'_errors_in_%_of_r²SCAN's_area": {"ZBL": 18.4, "Kr–C": 2.7, "Molière": 11.8}, "nuclear_stopping": {"As on Re": {"energy_in_the_laboratory_eV": 140, "eV_Å²": {"r²SCAN": 270.0, "ZBL": 320.0}}, "Re on As": {"energy_in_the_laboratory_eV": 349, "eV_Å²": {"r²SCAN": 671.0, "ZBL": 795.0}}}}, {"energy_eV": 300, "area_Å²": {"r²SCAN": 3.02, "LDA": 3.0, "PBE0": 3.02, "ωB97M-V": 3.03, "Hartree–Fock": 3.05, "MP2": 3.03, "CCSD(T)": 3.04, "ZBL": 3.48, "Kr–C": 3.13, "Molière": 3.53}, "formulas'_errors_in_%_of_r²SCAN's_area": {"ZBL": 15.4, "Kr–C": 3.5, "Molière": 16.8}, "nuclear_stopping": {"As on Re": {"energy_in_the_laboratory_eV": 421, "eV_Å²": {"r²SCAN": 520.0, "ZBL": 600.0}}, "Re on As": {"energy_in_the_laboratory_eV": 1046, "eV_Å²": {"r²SCAN": 1290.0, "ZBL": 1490.0}}}}, {"energy_eV": 1000, "area_Å²": {"r²SCAN": 1.71, "LDA": 1.7, "PBE0": 1.71, "ωB97M-V": 1.71, "Hartree–Fock": 1.71, "MP2": 1.71, "CCSD(T)": 1.71, "ZBL": 1.95, "Kr–C": 1.78, "Molière": 2.09}, "formulas'_errors_in_%_of_r²SCAN's_area": {"ZBL": 14.4, "Kr–C": 4.5, "Molière": 22.4}, "nuclear_stopping": {"As on Re": {"energy_in_the_laboratory_eV": 1402, "eV_Å²": {"r²SCAN": 979.0, "ZBL": 1120.0}}, "Re on As": {"energy_in_the_laboratory_eV": 3485, "eV_Å²": {"r²SCAN": 2430.0, "ZBL": 2780.0}}}}, {"energy_eV": 3000, "area_Å²": {"r²SCAN": 0.96, "LDA": 0.957, "PBE0": 0.959, "ωB97M-V": 0.96, "Hartree–Fock": 0.96, "ZBL": 1.06, "Kr–C": 0.979, "Molière": 1.16}, "formulas'_errors_in_%_of_r²SCAN's_area": {"ZBL": 10.7, "Kr–C": 2.1, "Molière": 21.1}, "nuclear_stopping": {"As on Re": {"energy_in_the_laboratory_eV": 4207, "eV_Å²": {"r²SCAN": 1650.0, "ZBL": 1830.0}}, "Re on As": {"energy_in_the_laboratory_eV": 10456, "eV_Å²": {"r²SCAN": 4110.0, "ZBL": 4550.0}}}}]}, "electronic_states": {"about": "In r²SCAN. The screening is the energy as a share of the bare nuclei's repulsion. The spin is the excess of electrons with one spin over those with the other, or 2S. Where S² is well over S(S + 1), the determinant mixes several spin states, and its spin needn't be the true ground state's. Other methods' spins are given where their lowest configuration's differs. A dipole is positive if the second atom's end is. The next configuration's energy is over the lowest's, and is given only where one that was run lies within 1 eV. It has to differ in its numbers of σ, π, δ or φ electrons, or of doubly filled orbitals.", "values": [{"distance_Å": 0.35, "screening": 0.0835, "electrons": "40 σ, 44 π, 20 δ, 4 φ", "spin": 0, "S²": 0.0, "highest_filled_level_eV": -2.61, "dipole_D": 3.19, "spin_in_other_methods": {"Hartree–Fock": 2}, "next_configuration_eV": 0.11, "starts_tried": 15}, {"distance_Å": 0.4, "screening": 0.065, "electrons": "39 σ, 45 π, 20 δ, 4 φ", "spin": 2, "S²": 2.0, "highest_filled_level_eV": -2.92, "dipole_D": 1.34, "next_configuration_eV": 0.29, "starts_tried": 16}, {"distance_Å": 0.45, "screening": 0.0515, "electrons": "38 σ, 46 π, 20 δ, 4 φ", "spin": 2, "S²": 2.02, "highest_filled_level_eV": -2.99, "dipole_D": -3.06, "next_configuration_eV": 0.0, "starts_tried": 13}, {"distance_Å": 0.5, "screening": 0.0411, "electrons": "40 σ, 44 π, 20 δ, 4 φ", "spin": 0, "S²": 0.0, "highest_filled_level_eV": -3.47, "dipole_D": -2.57, "next_configuration_eV": 0.55, "starts_tried": 9}, {"distance_Å": 0.6, "screening": 0.0258, "electrons": "40 σ, 44 π, 20 δ, 4 φ", "spin": 0, "S²": 0.0, "highest_filled_level_eV": -4.51, "dipole_D": -2.68, "starts_tried": 8}, {"distance_Å": 0.7, "screening": 0.0166, "electrons": "40 σ, 44 π, 20 δ, 4 φ", "spin": 0, "S²": 0.0, "highest_filled_level_eV": -4.53, "dipole_D": -2.4, "starts_tried": 7}, {"distance_Å": 0.8, "screening": 0.0111, "electrons": "40 σ, 44 π, 20 δ, 4 φ", "spin": 0, "S²": 0.0, "highest_filled_level_eV": -4.57, "dipole_D": -2.13, "starts_tried": 7}, {"distance_Å": 0.9, "screening": 0.00764, "electrons": "40 σ, 44 π, 20 δ, 4 φ", "spin": 0, "S²": 0.0, "highest_filled_level_eV": -4.64, "dipole_D": -1.85, "starts_tried": 7}, {"distance_Å": 1.0, "screening": 0.00529, "electrons": "40 σ, 44 π, 20 δ, 4 φ", "spin": 0, "S²": 0.0, "highest_filled_level_eV": -4.7, "dipole_D": -1.5, "starts_tried": 8}, {"distance_Å": 1.1, "screening": 0.00367, "electrons": "40 σ, 44 π, 20 δ, 4 φ", "spin": 0, "S²": 0.0, "highest_filled_level_eV": -4.72, "dipole_D": -1.11, "starts_tried": 14}, {"distance_Å": 1.2, "screening": 0.00257, "electrons": "40 σ, 44 π, 20 δ, 4 φ", "spin": 0, "S²": 0.02, "highest_filled_level_eV": -4.62, "dipole_D": -0.83, "spin_in_other_methods": {"Hartree–Fock": 2}, "next_configuration_eV": 0.29, "starts_tried": 35}, {"distance_Å": 1.3, "screening": 0.00176, "electrons": "41 σ, 44 π, 19 δ, 4 φ", "spin": 2, "S²": 2.01, "highest_filled_level_eV": -4.58, "dipole_D": -1.3, "next_configuration_eV": 0.63, "starts_tried": 31}, {"distance_Å": 1.4, "screening": 0.00117, "electrons": "42 σ, 44 π, 18 δ, 4 φ", "spin": 0, "S²": 1.0, "highest_filled_level_eV": -4.9, "dipole_D": -0.46, "spin_in_other_methods": {"LDA": 2, "PBE0": 2, "ωB97M-V": 2, "Hartree–Fock": 2, "MP2": 2, "CCSD(T)": 2}, "next_configuration_eV": 0.07, "starts_tried": 36}, {"distance_Å": 1.5, "screening": 0.000724, "electrons": "42 σ, 44 π, 18 δ, 4 φ", "spin": 0, "S²": 1.0, "highest_filled_level_eV": -5.25, "dipole_D": 0.06, "spin_in_other_methods": {"LDA": 2, "PBE0": 2, "ωB97M-V": 2, "Hartree–Fock": 2, "MP2": 2, "CCSD(T)": 2}, "next_configuration_eV": 0.43, "starts_tried": 33}, {"distance_Å": 1.6, "screening": 0.000403, "electrons": "42 σ, 44 π, 18 δ, 4 φ", "spin": 0, "S²": 1.0, "highest_filled_level_eV": -5.36, "dipole_D": 0.43, "spin_in_other_methods": {"LDA": 2, "PBE0": 2, "ωB97M-V": 2, "Hartree–Fock": 2, "MP2": 2, "CCSD(T)": 2}, "next_configuration_eV": 0.61, "starts_tried": 33}, {"distance_Å": 1.8, "screening": 2.6e-05, "electrons": "42 σ, 44 π, 18 δ, 4 φ", "spin": 0, "S²": 1.01, "highest_filled_level_eV": -5.39, "dipole_D": 0.89, "spin_in_other_methods": {"LDA": 2, "PBE0": 2, "ωB97M-V": 2, "Hartree–Fock": 2, "CCSD(T)": 2}, "next_configuration_eV": 0.71, "starts_tried": 33}, {"distance_Å": 2.0, "screening": -0.000129, "electrons": "42 σ, 44 π, 18 δ, 4 φ", "spin": 2, "S²": 2.18, "highest_filled_level_eV": -4.6, "dipole_D": 1.04, "spin_in_other_methods": {"Hartree–Fock": 4, "MP2": 0}, "next_configuration_eV": 0.35, "starts_tried": 40}, {"distance_Å": 2.2, "screening": -0.000173, "electrons": "42 σ, 44 π, 18 δ, 4 φ", "spin": 2, "S²": 2.57, "highest_filled_level_eV": -4.55, "dipole_D": 1.16, "spin_in_other_methods": {"Hartree–Fock": 4, "MP2": 0}, "next_configuration_eV": 0.05, "starts_tried": 35}]}, "convergence_with_the_basis": [{"distance_Å": 0.5, "r²SCAN_eV": {"double_zeta": 2957.8, "triple_zeta": 2929.3, "quadruple_zeta": 2924.1}, "triple_over_quadruple_in_%": 0.2}, {"distance_Å": 0.9, "r²SCAN_eV": {"double_zeta": 305.9, "triple_zeta": 302.3, "quadruple_zeta": 300.5}, "triple_over_quadruple_in_%": 0.6}, {"distance_Å": 1.4, "r²SCAN_eV": {"double_zeta": 30.18, "triple_zeta": 29.87, "quadruple_zeta": 29.65}, "triple_over_quadruple_in_%": 0.7}, {"distance_Å": 1.6, "r²SCAN_eV": {"double_zeta": 9.18, "triple_zeta": 8.988, "quadruple_zeta": 8.89}, "triple_over_quadruple_in_%": 1.1}], "against_VASP": {"about": "How close VASP's PAW files can come. These are other runs than those above: r²SCAN without spin and with Fermi smearing of 0.3 eV, for the pair and its atoms, so that both codes treat spin and occupations alike. The values are free energies. VASP had its PBE-made files, a cubic box of 11 Å and the stated cutoff. Its error is against PySCF with all electrons, and includes those of its frozen cores, its overlapping spheres, its cutoff and its box, and that of PySCF's basis. The box's reached 3.5% in tests with Cs, at 3 eV. VASP's error is given as a percentage only where the all-electron repulsion is over 3 eV. A null is a run that didn't converge or finish, as VASP's may not where its spheres overlap far.", "values": [{"distance_Å": 1.1, "all_electrons_eV": 115.0, "VASP_eV": {"As and Re at 400 eV": 59.66, "As_d and Re_pv at 400 eV": 135.5, "As_sv_GW and Re_sv_GW at 900 eV": 123.8}, "error_in_%": {"As and Re at 400 eV": -48.1, "As_d and Re_pv at 400 eV": 17.8, "As_sv_GW and Re_sv_GW at 900 eV": 7.7}}, {"distance_Å": 1.2, "all_electrons_eV": 71.98, "VASP_eV": {"As and Re at 400 eV": 42.7, "As_d and Re_pv at 400 eV": 81.31, "As_sv_GW and Re_sv_GW at 900 eV": 74.36}, "error_in_%": {"As and Re at 400 eV": -40.7, "As_d and Re_pv at 400 eV": 13.0, "As_sv_GW and Re_sv_GW at 900 eV": 3.3}}, {"distance_Å": 1.3, "all_electrons_eV": 44.29, "VASP_eV": {"As and Re at 400 eV": 29.75, "As_d and Re_pv at 400 eV": 47.69, "As_sv_GW and Re_sv_GW at 900 eV": 44.81}, "error_in_%": {"As and Re at 400 eV": -32.8, "As_d and Re_pv at 400 eV": 7.7, "As_sv_GW and Re_sv_GW at 900 eV": 1.2}}, {"distance_Å": 1.4, "all_electrons_eV": 25.8, "VASP_eV": {"As and Re at 400 eV": 19.32, "As_d and Re_pv at 400 eV": 26.69, "As_sv_GW and Re_sv_GW at 900 eV": 25.98}, "error_in_%": {"As and Re at 400 eV": -25.1, "As_d and Re_pv at 400 eV": 3.4, "As_sv_GW and Re_sv_GW at 900 eV": 0.7}}, {"distance_Å": 1.5, "all_electrons_eV": 13.47, "VASP_eV": {"As and Re at 400 eV": 10.86, "As_d and Re_pv at 400 eV": 13.49, "As_sv_GW and Re_sv_GW at 900 eV": 13.57}, "error_in_%": {"As and Re at 400 eV": -19.4, "As_d and Re_pv at 400 eV": 0.2, "As_sv_GW and Re_sv_GW at 900 eV": 0.7}}, {"distance_Å": 1.6, "all_electrons_eV": 5.383, "VASP_eV": {"As and Re at 400 eV": 4.382, "As_d and Re_pv at 400 eV": 5.251, "As_sv_GW and Re_sv_GW at 900 eV": 5.436}, "error_in_%": {"As and Re at 400 eV": -18.6, "As_d and Re_pv at 400 eV": -2.5, "As_sv_GW and Re_sv_GW at 900 eV": 1.0}}, {"distance_Å": 1.8, "all_electrons_eV": -3.019, "VASP_eV": {"As and Re at 400 eV": -3.194, "As_d and Re_pv at 400 eV": -3.003, "As_sv_GW and Re_sv_GW at 900 eV": -3.006}}, {"distance_Å": 2.0, "all_electrons_eV": -5.864, "VASP_eV": {"As and Re at 400 eV": -5.919, "As_d and Re_pv at 400 eV": -5.818, "As_sv_GW and Re_sv_GW at 900 eV": -5.856}}, {"distance_Å": 2.2, "all_electrons_eV": -6.208, "VASP_eV": {"As and Re at 400 eV": -6.218, "As_d and Re_pv at 400 eV": -6.181, "As_sv_GW and Re_sv_GW at 900 eV": -6.197}}, {"distance_Å": 2.4, "all_electrons_eV": -5.524, "VASP_eV": {"As and Re at 400 eV": -5.51, "As_d and Re_pv at 400 eV": -5.502, "As_sv_GW and Re_sv_GW at 900 eV": -5.506}}]}, "run_times": ["a free atom's levels in PySCF, in r²SCAN and then Hartree–Fock, to choose its frozen core, 2 runs (1 atoms): 3 to 19 s each on 16 vCPUs (AMD EPYC, Intel Xeon).", "all-electron runs of a free atom in PySCF: a search of its configurations in r²SCAN, and then LDA, PBE0, ωB97M-V, Hartree–Fock, MP2 and CCSD(T), 2 runs (1 atoms): 23 to 161 s each on 16 vCPUs (AMD EPYC).", "all-electron runs of the pair at each distance in PySCF: a search of its configurations in r²SCAN, and then LDA, PBE0, ωB97M-V, Hartree–Fock, MP2 and CCSD(T) (2 atoms): 6,466 s on 32 vCPUs (AMD EPYC).", "a search of the pair's configurations, in all-electron Hartree–Fock in PySCF (2 atoms): 3,303 s on 32 vCPUs (AMD EPYC).", "all-electron runs of a free atom in PySCF, from each high-spin filling of its s and d orbitals: r²SCAN, LDA, PBE0, ωB97M-V, Hartree–Fock, MP2 and CCSD(T) (1 atoms): 150 s on 16 vCPUs (AMD EPYC).", "all-electron r²SCAN single points without spin in PySCF, of the pair and its atoms (2 atoms): 261 s on 16 vCPUs (AMD EPYC)."]}